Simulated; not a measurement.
{"formula": "Ca2RuCu3Ga4", "space_group": "P-4m2", "property": "Bader charges", "method": {"name": "r²SCAN, with Bader's analysis of the density", "program": "our DFT code", "known_error": "In our tests on over 100 crystals, our DFT code's and VASP's mean charges of an element differed by 0.01 e in the median, and by about 0.3 e at most, in perchlorates, where our DFT code's match a calculation with all the electrons."}, "notes": ["Sites are numbered by element in the order of the structure's list, and are given only where an element's atoms differ by 0.05 e or more.", "A Bader charge is not an oxidation state: in a salt it's usually smaller, and in an alloy it also counts how the atoms share the space.", "Our own script averages the atoms' charges, and gives any maximum of the density on a bond between two like atoms of a non-metal or metalloid to those atoms.", "Electrons between the atoms, as in an electride, count as an atom's unless the density has a maximum there."], "values": {"mean_charges_e": {"Ca": 1.41, "Ru": -0.7, "Cu": -0.52, "Ga": -0.13}, "charges_of_unlike_sites_e": {"Cu1": -0.26, "Cu2": -0.66, "Ga1": -0.09, "Ga2": -0.11, "Ga3": -0.17}, "mean_basin_volumes_Å3": {"Ca": 13.6, "Ru": 21.5, "Cu": 17.4, "Ga": 18.2}}, "structure": {"cell": {"a": 4.047, "c": 10.604}, "sites": [["Ca", "2g", 0, 0.5, 0.2529], ["Ru", "1a", 0, 0, 0], ["Cu", "1b", 0.5, 0.5, 0], ["Cu", "2g", 0, 0.5, 0.6359], ["Ga", "1c", 0.5, 0.5, 0.5], ["Ga", "1d", 0, 0, 0.5], ["Ga", "2g", 0, 0.5, 0.8684]], "relaxed_in": "r²SCAN", "starting_structure": "a calculated one from the Alexandria database"}, "ground_state": {"method": "r²SCAN", "program": "our DFT code", "energy_above_hull_meV_per_atom": 23, "magnetic_order": "none"}, "run_times": {"this_property": ["Our DFT code, r²SCAN single point with Bader charges (10 atoms, 486 k-points): 40 s on 4 vCPUs (AMD EPYC)."]}}